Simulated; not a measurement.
{"formula": "PaHSeBr", "space_group": "R3m", "property": "electric field gradients and quadrupole couplings", "method": {"name": "r²SCAN+rVV10", "program": "dft", "known_error": "In our tests on 74 crystals, none a known magnet or with a U, 83 quadrupole couplings lay typically 10% from the measured ones, but small ones can be far off, and in four salts with nearly degenerate d orbitals Fe's Mössbauer splittings were mostly 1.6 to 3 times too large."}, "notes": ["The gradients are for atoms at rest. Vzz is the tensor's principal value of largest size. A coupling is the size of eQVzz/h, for the isotope's tabulated quadrupole moment Q (Stone, IAEA, INDC(NDS)-0833, 2021).", "Spin–orbit coupling is left out, which can move the gradients at and beside Pa. In our tests it moved some heavy elements' by next to nothing, and Bi's in Bi₂Se₃ by over half.", "The gradients are those of the magnetic state, whose order, uneven filling of the orbitals or slight distortion can give a site a gradient or an asymmetry that the structure's symmetry forbids. Where it makes a site's atoms differ, the largest is given. An NQR line leaves out the hyperfine field of that order, which would split it.", "Our tests had no ²H.", "The remaining notes are on the crystal's structure and ground state.", "Few compounds of Pa have been made, so a missing competing phase is likelier than usual.", "A partly filled 5f shell has several states in r²SCAN, and a calculation can end in one that is up to 0.1 eV per atom above the lowest, with another gap and another ranking of the magnetic orders.", "r²SCAN puts the filled 5f levels of protactinium too high and the empty ones too low, which can close a gap, and then makes its magnetic order unreliable.", "r²SCAN+rVV10 can give a metal moments that are too large, or that the real one lacks, and can choose the wrong order."], "caution": "Some of these results are doubtful; see the notes after them.", "values": {"sites": {"Pa": {"Vzz_1e21_V_per_m2": null}, "H": {"Vzz_1e21_V_per_m2": -0.48, "asymmetry": 0.0, "isotope": "2H", "quadrupole_coupling_size_MHz": 0.033, "highest_NQR_line_MHz": 0.025}, "Se": {"Vzz_1e21_V_per_m2": 2.59, "asymmetry": 0.0}, "Br": {"Vzz_1e21_V_per_m2": 1.74, "asymmetry": 0.0, "Vzz_axis": "along c", "isotope": "79Br", "quadrupole_coupling_size_MHz": 13.0, "highest_NQR_line_MHz": 6.48}}}, "structure": {"cell": {"a": 3.921, "c": 20.468}, "sites": [["Pa", "3a", 0, 0, 0], ["H", "3a", 0, 0, 0.3271], ["Se", "3a", 0, 0, 0.7512], ["Br", "3a", 0, 0, 0.5689]], "relaxed_in": "r²SCAN+rVV10", "starting_structure": "a calculated one from the Alexandria database"}, "ground_state": {"method": "r²SCAN+rVV10", "program": "dft", "energy_above_hull_meV_per_atom": 4, "magnetic_order": "ferromagnetic", "kind_of_order_is_decided_in_this_method": false}, "notes_on_the_results": {"notes": ["In 10²¹ V/m², Vzz comes out as +42.8 (asymmetry 0.00) at Pa. That isn't given as a value, since the f shell may be partly filled, and this calculation can't be relied on for which of its orbitals are filled.", "By Löwdin's projections, Br's p orbital along the axis of Vzz holds 1.71 electrons, and the two across it 1.73 each on average. These counts move charge from anions to cations, so they compare only between sites with like neighbours, and to about 0.03 electron. In our tests an imbalance of under 0.2 electron followed the gradient poorly.", "At H and Se, a coarser mesh of k-points may change the gradient by up to a quarter, or by 0.04 × 10²¹ V/m² where it is small.", "The remaining notes are on the crystal's structure and ground state.", "The ground state's moments on protactinium are the spins alone, without the orbital moments that spin–orbit coupling brings. The real moments on protactinium, and their order, may be quite different, or they may vanish.", "The magnetic order is undecided, since the lowest states are too close to rank with confidence."]}, "run_times": {"this_property": ["r²SCAN+rVV10 single point with electric field gradients, 2 runs (4 atoms, spin-polarised): 94 s (4,624 k-points) and 4.8 min (13,500 k-points) on 16 vCPUs (Intel Xeon).", "r²SCAN+rVV10 single point (4 atoms, 2,704 k-points, spin-polarised): 29 s on 16 vCPUs (AMD EPYC).", "Together these used 1.8 vCPU-hours."]}}